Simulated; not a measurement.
{"formula": "TiCr2Mn3", "space_group": "P4/mmm", "property": "orbital make-up of the electronic states", "method": {"name": "r²SCAN, with Löwdin's projections of the states", "program": "our DFT code", "known_error": "In our tests on 61 crystals, our DFT code and VASP agreed within 0.05 eV on a centre and 1 point on a share nine times in ten, but another choice of orbitals often changes a share by 10 to 60% of itself, and typically moves a centre by 0.1 eV, or by 0.3 for an early metal's d and 0.7 for a metal's p."}, "notes": ["Our DFT code projects the states on free atoms' orbitals, made orthogonal by Löwdin's method, and our own script averages over energy, so counts and shares are approximate.", "A shell's centre is the mean energy of the middle 80% of its filled states, over all its element's atoms, and its marks are the means around their 10% and 90% points. Its count includes its share of the bonds, so a formally empty shell has one too.", "Energies are from the Fermi level, and states are counted down to −12 eV, or −17 for Ti 3d and Cr 3d. A shell may have gaps between its marks, so its centre is a mean and needn't be a level. Weight in a distant band can pull a mark far out, and the centre too.", "Densities of states are of both spins, and are converged to about 5%, except beside narrow peaks and in dips. Those at the Fermi level are averaged over about 0.1 eV, so beside a steep edge they take in its tail.", "The rest of the states lies in shells that aren't named, such as most elements' outer s, or in no orbital, as between the atoms. Most metals' empty p shells aren't projected on, so their neighbours' counts and shares take in part of that weight.", "The remaining notes are on the crystal's structure and ground state.", "r²SCAN puts the magnetic metals Cr, Fe and Co too low in energy beside many of their compounds, so one that has been made can seem unstable, most of all where that element is among its competing phases.", "r²SCAN can give a metal moments that are too large, or that the real one lacks, and can choose the wrong order.", "r²SCAN's large moments on Cr or Mn made several metals' volumes over 5% too large in our tests."], "structure": {"cell": {"a": 3.016, "c": 9.37}, "sites": [["Ti", "1a", 0, 0, 0], ["Cr", "2g", 0, 0, 0.3371], ["Mn", "1d", 0.5, 0.5, 0.5], ["Mn", "2h", 0.5, 0.5, 0.175]], "relaxed_in": "r²SCAN", "starting_structure": "a calculated one from the Alexandria database"}, "values": {"filled_shells": {"Ti 3d": {"electrons_per_atom": 3.0, "centre_eV": -1.7, "lower_mark_eV": -3.7, "upper_mark_eV": -0.3}, "Cr 3d": {"electrons_per_atom": 5.1, "centre_eV": -2.77, "lower_mark_eV": -4.2, "upper_mark_eV": -1.3}, "Mn 3d": {"electrons_per_atom": 5.6, "centre_eV": -3.06, "lower_mark_eV": -4.3, "upper_mark_eV": -1.3}}, "states_at_the_fermi_level_per_eV_per_atom": 0.65, "mean_states_per_eV_per_atom_in_ranges_from_the_fermi_level": {"−1.5 to 0 eV": 0.65, "−0.3 to 0 eV": 0.58, "0 to 0.3 eV": 0.73, "0 to 1.5 eV": 1.27}, "shares_at_the_fermi_level_percent": {"Cr 3d": 30, "Mn 3d": 30, "Ti 3d": 22, "the rest": 18}, "states_at_the_fermi_level_per_eV_per_atom_of_its_element": {"Ti 3d": 0.87, "Cr 3d": 0.58, "Mn 3d": 0.38}}, "ground_state": {"method": "r²SCAN", "program": "our DFT code", "energy_above_hull_meV_per_atom": 7, "magnetic_order": "ferrimagnetic"}, "notes_on_the_results": {"notes": ["Within 1.5 eV of the Fermi level the density of states, per eV and atom and averaged over about 0.1 eV, is highest (1.63) at +0.95 eV. Within 1.5 eV of the Fermi level it is lowest (0.57) at −0.20 eV."]}, "run_times": {"this_property": ["Our DFT code, r²SCAN single point with density of states (6 atoms, 576 k-points, 3,388-point k-mesh for the density of states, spin-polarised): 26 s on 16 vCPUs (AMD EPYC)."]}}